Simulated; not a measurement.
{"formula": "SrZrO3", "space_group": "Pnma", "property": "refractive index and optical absorption", "method": {"name": "r²SCAN by independent particles, moved to HSE06's gap, without excitons, local fields, phonons or spin–orbit coupling", "program": "dft", "known_error": "In our tests on 54 crystals with direct gaps over 1.2 eV, it missed the refractive index measured below the gap by 3% on average, while Abbe numbers were about a quarter too high, and absorption near the edge was often only half the measured."}, "notes": ["The remaining notes are on the crystal's structure and ground state.", "The gap in r²SCAN is typically 20 to 30% too narrow, by our tests."], "structure": {"cell": {"a": 5.84, "b": 8.209, "c": 5.793}, "sites": [["Sr", "4c", 0.0306, 0.25, 0.4933], ["Zr", "4a", 0, 0, 0], ["O", "4c", 0.4812, 0.25, 0.5745], ["O", "8d", 0.2145, 0.5393, 0.7143]], "relaxed_in": "r²SCAN", "starting_structure": "a measured one from the Crystallography Open Database"}, "values": {"refractive_index_at_long_wavelengths": 1.98, "electronic_permittivity": 3.93, "refractive_index_at_589_nm": 2.02, "refractive_index_at_589_nm_by_polarisation": {"along a": 2.02, "along b": 2.02, "along c": 2.03}, "birefringence_at_long_wavelengths": 0.01, "birefringence_at_589_nm": 0.011, "abbe_number": 38, "onset_of_direct_absorption_at_1_per_μm_eV": 5.49, "onset_above_band_gap_eV": 0.18, "onset_of_direct_absorption_at_10_per_μm_eV": 5.78, "direct_absorption_at_589_nm_per_μm": 0, "efficiency_of_an_ideal_solar_cell_0.5_μm_thick_by_direct_absorption_percent": 0.0}, "ground_state": {"method": "r²SCAN", "program": "dft", "energy_above_hull_meV_per_atom": 0, "magnetic_order": "none"}, "notes_on_the_results": {"notes": ["Every transition is moved up by 1.04 eV, which makes the least direct gap 5.35 eV, as in HSE06. The band gap in HSE06 is 5.31 eV, and without phonons nothing is absorbed between the two.", "The transition across r²SCAN's least direct gap, at Γ, is forbidden or nearly so: its Kane energy 2|p|²/m is under 0.01 eV. The first transition at that point whose mean Kane energy is 1 eV or more lies 0.17 eV higher.", "The polarisations' onsets lie close together: their spread, from where one reaches 1 per μm to where all do, is 0.03 eV.", "Up to 12 eV, the mean ε₂, smoothed, has peaks of 6.2 at 7.9 eV, 5.6 at 10.0 eV and 5.2 at 11.7 eV.", "The onsets share the error of HSE06's gap. In our tests on crystals other than halides to which it gave 4 to 6 eV, HSE06 missed 14 measured band gaps by 0.4 eV on average, nearly always too narrow, and 28 edges of absorption by as much, either way."]}, "run_times": {"this_property": ["HSE06 single point with band energies (20 atoms, 24 k-points, bands at 4 k-points): 88 s on 16 vCPUs (Intel Xeon).", "r²SCAN single point with independent-particle optics, 2 runs (20 atoms, 72 k-points): 17 s (1 k-point for the optics, 75 empty bands) and 7.1 min (100 empty bands) on 4 vCPUs (AMD EPYC).", "Together these used 53 vCPU-minutes."]}}